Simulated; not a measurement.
{"formula": "ScGaO3", "space_group": "P6_3cm", "property": "spin–orbit splittings at the band edges", "method": {"name": "r²SCAN with spin–orbit coupling", "program": "our DFT code", "known_error": "In our tests on 11 semiconductors with no atom heavier than tellurium, r²SCAN's split-off energies were typically 5% under the measured ones (in Carrier and Wei, arXiv:cond-mat/0403409), while its gaps are usually too narrow, and its spin splittings have had only one test against measurement (Sakano et al., arXiv:1205.3005)."}, "notes": ["The bands, and so the gap, were made self-consistent with spin–orbit coupling, with no atom moved.", "Coordinates of k are in the reciprocal axes of the conventional cell.", "The remaining notes are on the crystal's structure and ground state.", "The gap in r²SCAN is typically 20 to 30% too narrow, by our tests."], "caution": "The crystal's structure or ground state is in some doubt; see the notes after the results.", "structure": {"cell": {"a": 5.719, "c": 11.507}, "sites": [["Sc", "2a", 0, 0, 0], ["Sc", "4b", "1/3", "2/3", 0.0386], ["Ga", "6c", 0.3339, 0, 0.2731], ["O", "2a", 0, 0, 0.2988], ["O", "4b", "1/3", "2/3", 0.2519], ["O", "6c", 0.306, 0, 0.106], ["O", "6c", 0.3611, 0, 0.438]], "relaxed_in": "r²SCAN", "starting_structure": "a calculated one from the Materials Project"}, "values": {"r²SCAN_gap_without_the_coupling_eV": 3.93, "r²SCAN_gap_with_the_coupling_eV": 3.93, "valence_top_at": "near k = (0.42, 0, 0)", "conduction_bottom_at": "Γ", "valence_spin_splitting_meV": 0, "conduction_spin_splitting_meV": 0, "conduction_spin_splitting_coefficient_α_eV_Å": "under 0.05"}, "ground_state": {"method": "r²SCAN", "program": "our DFT code", "energy_above_hull_meV_per_atom": 0, "magnetic_order": "none"}, "notes_on_the_results": {"notes": ["Without the coupling, neither edge is a threefold level that lies clear of the other bands, so no split-off energy is given.", "Spins at the valence edge: the band's two branches lie within 1 meV of each other. The edge lies 0.106 Å⁻¹ from M, where time reversal makes them meet, and 15 meV higher than the band there. That is more than the splitting, so the edge has been moved by something else, and no linear coefficient describes it.", "Spins at the conduction edge: the band's two branches lie within 1 meV of each other. Near Γ they have no splitting that is linear in k, or one with a coefficient under 0.05 eV Å.", "The remaining notes are on the crystal's structure and ground state.", "Only estimates put some other structures of this formula higher, so one may still be lower. They rest partly on a stored DFT result in VASP's r²SCAN, shifted by a fit to the scale of our DFT code's r²SCAN, and partly on a structure that a learned potential relaxed, and DFT didn't."]}, "run_times": {"this_property": ["Our DFT code, r²SCAN+SOC single point with band energies (30 atoms, 32 k-points, with a search for the band edges over many further k-points): 71 s on 16 vCPUs (AMD EPYC)."]}}